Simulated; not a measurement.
{"material": "amorphous Ga₈₀Sn₁₂Si₈ oxide", "family": "amorphous oxide semiconductors", "design": {"base": "Ga", "second": "Sn", "second_percent": 12, "third": "Si", "third_percent": 8, "fourth": null, "fourth_percent": 0}, "nominal_atomic_percent": {"Ga": 30.77, "O": 61.54, "Si": 3.08, "Sn": 4.62}, "method": "One cell of this glass, which learned potentials quenched from the melt and DFT then relaxed. One cell's values scatter about the glass's. Springs kept the hot anions from pairing. So fast a quench leaves more disorder than a real glass has, and the composition may really crystallise or unmix. VASP then calculated the cells in r²SCAN+rVV10 at one k-point, without spin. A cell counts as relaxed if no force is over 0.15 eV/Å. A learned potential proposes how the ions follow a strain or a field, and directions in which it slides are pinned. That can leave one cell's modulus a fifth too high. The moduli are Voigt's averages, an upper bound. Neighbours are counted within 1.32 times the cation's usual distance to its three nearest anions, and their means are over the cations. The mean bond length averages each kind of bond's median. The formation energy is from the elements' crystals and molecules, whose runs had their own cutoff and k-meshes, with no correction. The electrons' responses are plain r²SCAN's. The spectrum is of independent electrons on a finer mesh, with the empty bands raised by HSE06's shift. Tauc's line is fitted where α is 30,000 to 200,000 per cm, and no gap is given where it ends well below the cells' lowest transitions. The index is at 633 nm, from ε∞ in a finite field, with that spectrum's dispersion.", "check_against_measurements": {"summary": "Against measurements on dense films and bulk glasses of oxides and oxynitrides, this method's mean error, and its root-mean-square error in a change, were: density 1% low and 5% (45 cases); Young's modulus 18% low and 21% (29 cases); index 1% high and 3% (34 cases); dielectric constant κ 3% low and 37% (76 cases); Tauc gap 13% low and 23% (31 cases, and 1 with no value). Over amorphous materials of all sorts, they were 1% high and 2% for 50 bond lengths, and 1% high and 13% for 53 coordination numbers. No formation energy or thermal conductivity was compared.", "properties": {"density": {"bar": "met", "least_change_taken_as_resolved": "12%"}, "Young's modulus": {"bar": "missed, with an error in a change of 21% (23% among films), against a bar of 11% and 64% for predicting no change", "least_change_taken_as_resolved": "26%"}, "refractive index": {"bar": "missed, with an error in a change of 4.1% among films, against a bar of 3.5% and 19% for predicting no change", "least_change_taken_as_resolved": "7%"}, "dielectric constant κ": {"bar": "missed, with an error in a change of 37% (45% among films), against a bar of 15% and 90% for predicting no change", "least_change_taken_as_resolved": "57%"}, "mean bond length": {"bar": "missed, with an error in a change of 2.7% among films, against a bar of 2% and 22% for predicting no change", "least_change_taken_as_resolved": "4%"}, "mean coordination number": {"bar": "missed, with an error in a change of 13% (15% among films), against a bar of 10% and 69% for predicting no change", "least_change_taken_as_resolved": "17%"}}}, "atoms_in_the_cell": {"Ga": 30, "O": 61, "Si": 3, "Sn": 5}, "density_g_per_cm3": 5.084, "youngs_modulus_gpa": 100.689, "mean_coordination": 4.605, "mean_bond_length_angstrom": 1.894, "formation_energy_ev_per_atom": -2.034, "static_dielectric_constant": 10.861, "refractive_index": 1.863, "bulk_modulus_gpa": 87.338, "shear_modulus_gpa": 38.494, "electronic_dielectric_constant": 3.372, "hse06_gap_between_levels_at_gamma_ev": 3.525, "failures": [], "structure_from_the_learned_potential": {"cubic_cell_side_angstrom": 10.747, "positions_angstrom": {"Ga": [[4.543, 7.188, 0.525], [0.565, 3.669, 8.018], [6.175, 1.25, 9.015], [8.833, 9.653, 5.892], [6.625, 5.939, 9.474], [9.412, 6.912, 4.442], [1.586, 0.607, 9.484], [10.1, 8.352, 0.856], [6.129, 7.984, 4.804], [4.242, 2.783, 7.023], [2.965, 8.143, 3.935], [5.87, 3.682, 2.903], [0.221, 10.002, 3.71], [9.361, 2.024, 5.455], [7.841, 8.845, 8.905], [4.229, 5.352, 4.778], [5.773, 10.71, 6.252], [10.608, 4.086, 2.991], [8.416, 3.785, 8.163], [3.412, 5.496, 8.736], [2.991, 3.294, 10.113], [1.683, 5.876, 1.004], [3.053, 3.477, 2.768], [9.176, 5.661, 1.185], [9.179, 0.901, 8.506], [2.388, 9.126, 0.997], [9.71, 6.631, 7.187], [3.763, 8.856, 8.652], [3.98, 0.964, 0.761], [0.139, 8.882, 8.998]], "O": [[4.353, 4.829, 3.015], [1.516, 4.473, 2.22], [5.688, 1.536, 7.207], [4.398, 0.002, 2.212], [6.218, 3.079, 1.264], [4.831, 5.859, 10.007], [9.55, 3.831, 1.427], [5.96, 7.022, 1.589], [3.375, 7.174, 7.899], [0.344, 2.59, 6.474], [9.971, 8.736, 4.74], [2.753, 6.409, 4.757], [9.723, 5.7, 3.128], [8.324, 6.362, 5.876], [8.223, 3.245, 6.317], [9.733, 2.616, 8.838], [9.303, 8.59, 9.948], [7.549, 10.71, 8.847], [0.084, 6.349, 5.664], [6.482, 7.746, 9.19], [7.556, 7.69, 3.657], [4.707, 8.495, 3.837], [2.307, 5.033, 10.228], [8.542, 1.199, 0.848], [0.55, 7.453, 7.994], [1.641, 2.433, 9.201], [7.003, 5.011, 7.895], [0.974, 8.738, 10.673], [7.185, 4.286, 3.933], [8.97, 8.51, 7.407], [2.915, 7.2, 1.496], [3.931, 8.779, 10.476], [4.113, 3.681, 8.65], [8.514, 7.376, 1.356], [2.75, 1.776, 6.516], [2.295, 0.212, 0.401], [7.931, 5.076, 10.56], [2.18, 8.734, 5.615], [7.262, 2.678, 9.331], [2.0, 4.936, 7.461], [1.797, 9.16, 2.873], [5.615, 6.382, 5.509], [4.617, 1.008, 9.83], [3.334, 2.702, 1.047], [10.669, 10.729, 9.001], [4.454, 0.242, 4.939], [6.651, 0.767, 3.618], [9.294, 0.449, 4.173], [9.067, 0.587, 6.664], [1.321, 0.558, 4.874], [7.054, 9.488, 1.703], [4.513, 9.716, 7.191], [2.356, 3.25, 4.463], [6.956, 9.445, 5.721], [0.014, 6.52, 0.744], [2.251, 10.029, 8.266], [4.948, 4.005, 5.865], [4.604, 2.333, 3.373], [9.966, 9.742, 2.114], [9.888, 4.991, 8.09], [10.656, 2.677, 4.145]], "Si": [[1.365, 2.244, 5.217], [5.041, 0.77, 3.475], [7.174, 7.933, 2.07]], "Sn": [[7.969, 3.039, 0.443], [1.812, 6.823, 6.534], [6.968, 4.84, 5.818], [8.223, 0.146, 2.458], [2.78, 10.512, 6.259]]}}, "structure_relaxed_by_dft": {"cubic_cell_side_angstrom": 10.695, "positions_angstrom": {"Ga": [[4.512, 7.145, 0.589], [0.566, 3.683, 8.013], [6.1, 1.241, 8.948], [8.8, 9.624, 5.865], [6.562, 5.909, 9.444], [9.373, 6.896, 4.414], [1.595, 0.628, 9.431], [10.058, 8.31, 0.838], [6.11, 7.958, 4.772], [4.207, 2.79, 6.98], [2.958, 8.084, 3.854], [5.857, 3.624, 2.859], [0.219, 9.987, 3.697], [9.318, 2.021, 5.433], [7.791, 8.796, 8.86], [4.21, 5.319, 4.713], [5.768, 10.691, 6.199], [10.557, 4.061, 2.986], [8.353, 3.777, 8.138], [3.398, 5.485, 8.686], [2.989, 3.299, 10.066], [1.676, 5.857, 1.015], [3.036, 3.448, 2.771], [9.122, 5.62, 1.177], [9.113, 0.909, 8.504], [2.384, 9.132, 1.016], [9.664, 6.607, 7.148], [3.804, 8.815, 8.641], [3.969, 0.971, 0.749], [0.185, 8.856, 8.942]], "O": [[4.357, 4.797, 2.944], [1.514, 4.445, 2.218], [5.67, 1.57, 7.135], [4.345, 10.654, 2.183], [6.244, 2.903, 1.269], [4.779, 5.816, 10.013], [9.523, 3.774, 1.415], [5.934, 6.933, 1.643], [3.391, 7.155, 7.844], [0.324, 2.58, 6.49], [9.972, 8.706, 4.745], [2.722, 6.361, 4.682], [9.666, 5.678, 3.097], [8.272, 6.333, 5.837], [8.179, 3.238, 6.295], [9.649, 2.626, 8.913], [9.275, 8.579, 9.88], [7.475, 10.656, 8.803], [0.091, 6.293, 5.617], [6.398, 7.727, 9.162], [7.57, 7.703, 3.634], [4.702, 8.478, 3.788], [2.269, 5.029, 10.165], [8.534, 1.137, 0.796], [0.569, 7.419, 7.934], [1.631, 2.454, 9.151], [6.946, 5.014, 7.853], [1.004, 8.677, 10.621], [7.178, 4.227, 3.9], [8.915, 8.458, 7.363], [2.896, 7.178, 1.59], [3.922, 8.744, 10.477], [4.128, 3.678, 8.612], [8.45, 7.341, 1.295], [2.719, 1.759, 6.508], [2.252, 0.262, 0.423], [7.872, 5.029, 10.513], [2.196, 8.675, 5.572], [7.166, 2.677, 9.272], [2.014, 4.909, 7.396], [1.782, 9.172, 2.865], [5.584, 6.356, 5.457], [4.52, 0.974, 9.727], [3.35, 2.709, 1.043], [10.63, 0.008, 8.935], [4.398, 0.218, 4.916], [6.601, 0.719, 3.609], [9.235, 0.459, 4.141], [9.011, 0.604, 6.653], [1.306, 0.556, 4.881], [6.976, 9.441, 1.659], [4.529, 9.707, 7.187], [2.36, 3.263, 4.493], [6.932, 9.405, 5.691], [0.008, 6.479, 0.716], [2.246, 9.955, 8.238], [4.932, 3.978, 5.802], [4.563, 2.289, 3.351], [9.902, 9.685, 2.105], [9.834, 4.984, 8.078], [10.626, 2.662, 4.152]], "Si": [[1.373, 2.24, 5.245], [4.989, 0.722, 3.451], [7.137, 7.894, 2.051]], "Sn": [[7.978, 2.98, 0.395], [1.821, 6.792, 6.475], [6.927, 4.814, 5.781], [8.165, 0.129, 2.424], [2.778, 10.44, 6.245]]}}, "run_times": ["melt and quench on the learned potential PET-MAD-S 1.6 (with VASP's single points, to correct its pressure), 6 runs (96 to 99 atoms): 1,954 to 3,458 s each on 16 vCPUs (AMD EPYC, Intel Xeon).", "r²SCAN+rVV10 relaxation in VASP, 6 runs (96 to 99 atoms): 832 to 2,189 s each on 16 vCPUs (AMD EPYC).", "r²SCAN response to a field in VASP, 4 runs (96 to 99 atoms): 1,171 to 2,481 s each on 16 vCPUs (AMD EPYC, Intel Xeon).", "r²SCAN+rVV10 force constants in VASP, 4 runs (96 to 99 atoms): 744 to 1,647 s each on 16 vCPUs (AMD EPYC).", "r²SCAN+rVV10 elastic constants in VASP, 6 runs (96 to 99 atoms): 1,375 to 2,469 s each on 16 vCPUs (AMD EPYC, Intel Xeon).", "HSE06 levels in VASP, 4 runs (96 to 99 atoms): 217 to 447 s each on 16 vCPUs (AMD EPYC, Intel Xeon).", "r²SCAN optical spectrum in VASP, 4 runs (96 to 99 atoms): 1,568 to 2,168 s each on 16 vCPUs (AMD EPYC)."]}